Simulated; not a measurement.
{"formula": "FeNiCu2", "space_group": "R3m", "property": "plasma frequency and Fermi velocity", "method": {"name": "r²SCAN", "program": "The DFT code and BoltzTraP2 26.3.1", "known_error": "In our tests on 28 metals, its plasma frequencies missed the measured ones by 13% in the median and were mostly too high, most of all in the magnets Fe and FeSn, at 1.7 and 2.6 times the measured."}, "notes": ["BoltzTraP2 interpolated the bands from 1849 irreducible k-points. The sums over the Fermi surface are at 300 K, without spin–orbit coupling. The plasma frequency is Drude's, unscreened. All electrons are taken to have one mean free path λ, which isn't calculated. Correlations that make electrons heavier are left out.", "These are the figures of the magnetic order that is given, and can change much with that order.", "The remaining notes are on the crystal's structure and ground state.", "r²SCAN puts the magnetic metals Cr, Fe and Co too low in energy beside many of their compounds, so one that has been made can seem unstable, most of all where that element is among its competing phases.", "r²SCAN can give a metal moments that are too large, or that the real one lacks, and can choose the wrong order."], "caution": "The crystal's structure or ground state is in some doubt; see the notes after the results.", "values": {"plasma_frequency_eV": 5.53, "rms_fermi_velocity_1e5_m_per_s": 4.77, "resistivity_times_mean_free_path_1e-16_ohm_m2": 8.6, "lowest_plasma_frequency_eV": 3.42, "highest_plasma_frequency_eV": 6.32, "resistivity_times_mean_free_path_along_best_axis_1e-16_ohm_m2": 6.86, "resistivity_times_mean_free_path_along_worst_axis_1e-16_ohm_m2": 17.4}, "structure": {"cell": {"a": 2.515, "c": 24.843}, "sites": [["Fe", "3a", 0, 0, 0], ["Ni", "3a", 0, 0, 0.2526], ["Cu", "3a", 0, 0, 0.5028], ["Cu", "3a", 0, 0, 0.7526]], "relaxed_in": "r²SCAN", "starting_structure": "a calculated one from the Alexandria database"}, "ground_state": {"method": "r²SCAN", "program": "dft", "energy_above_hull_meV_per_atom": 94, "magnetic_order": "antiferromagnetic", "kind_of_order_is_decided_in_this_method": false}, "notes_on_the_results": {"notes": ["The plasma frequency is 6.32 eV in the ab plane and 3.42 along c, with a root mean square of 5.53. On their own k-mesh, these sums have 0.58 states per eV and atom at the Fermi level.", "The resistivity times λ is 6.86 × 10⁻¹⁶ Ω m² in the ab plane and 17.4 along c, with a harmonic mean of 8.60.", "The remaining notes are on the crystal's structure and ground state.", "The magnetic order is undecided, since the lowest states are too close to rank with confidence."]}, "run_times": {"this_property": ["r²SCAN single point with band energies, 11 runs (8 atoms, 2,700 k-points, spin-polarised): from 46 s (bands at 256 k-points) to 76 s (bands at 462 k-points) on 16 vCPUs (Intel Xeon), summing to 11 min.", "BoltzTraP2, band interpolation and Boltzmann transport, 4 runs (8 atoms, 18 bands): from 14 s (256 irreducible k-points) to 31 s (1,849 irreducible k-points) on 4 vCPUs (Intel Xeon), summing to 76 s.", "Together these used 3.0 vCPU-hours."]}}